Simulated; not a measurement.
{"formula": "CoSb2O6", "space_group": "P-31m", "property": "infrared spectrum", "method": {"name": "r²SCAN+U (U = 2.3 eV on Co), from the harmonic vibrations at Γ and the Born charges, with those charges from Berry phases, and with the electronic permittivity in HSE06", "program": "dft", "known_error": "In our tests of r²SCAN on 200 measured infrared and Raman lines of 41 crystals, half of the frequencies were within 1.6% and nine in ten within 7%, soft ones worst, but no intensity was compared with a measurement; none of those tests was on a magnet."}, "notes": ["In our tests HSE06's electronic permittivity was 5% below the measured one in MnO, and 7 to 25% below PBEsol+U's in four oxides.", "By symmetry, the optical modes are 2A1g + 4Eg, seen in Raman spectra alone; 3A2u + 4Eu, seen in infrared spectra alone; and A1u + 2A2g, seen in neither.", "Only a few kinds of bond are examined in naming a mode's motion, so it may also stretch others.", "The lines are at their harmonic, transverse frequencies. Stability away from Γ wasn't calculated. Intensities are areas, averaged over directions and for a mole of the formula as it's written. A relative one has the largest as 100, and is null where symmetry forbids the line. Brackets give the direction of the field that is absorbed. Only the main shares of the kinetic energy are given.", "The values leave out spin–orbit coupling.", "The remaining notes are on the crystal's structure and ground state.", "In our tests on oxides, the gap in r²SCAN with a U missed measured ones by 0.5 eV on average, and was about as often too wide as too narrow.", "r²SCAN+U can choose the wrong magnetic order, or give one to a crystal that really has none."], "caution": "The crystal's structure or ground state is in some doubt; see the notes after the results.", "structure": {"cell": {"a": 5.193, "c": 4.481}, "sites": [["Co", "1a", 0, 0, 0], ["Sb", "2d", "1/3", "2/3", 0.5], ["O", "6k", 0.3516, 0, 0.263]], "relaxed_in": "r²SCAN+U (U = 2.3 eV on Co)", "starting_structure": "a calculated one from the Open Quantum Materials Database"}, "values": {"infrared_active_lines": 7, "strongest_line_cm-1": 532, "its_intensity_km_per_mol": 2581, "total_intensity_km_per_mol": 5700, "highest_polar_longitudinal_frequency_cm-1": 714, "lines": [{"frequency_cm-1": 118, "symmetry": "A2g", "relative_intensity": null, "raman_active": false, "kinetic_energy": "Sb 94%"}, {"frequency_cm-1": 156, "symmetry": "A2u (∥ c)", "relative_intensity": 9, "raman_active": false, "kinetic_energy": "Co 82%"}, {"frequency_cm-1": 185, "symmetry": "Eu (⊥ c)", "relative_intensity": 6, "raman_active": false, "kinetic_energy": "Co 85%"}, {"frequency_cm-1": 278, "symmetry": "A2u (∥ c)", "relative_intensity": 0, "raman_active": false, "kinetic_energy": "O 88%"}, {"frequency_cm-1": 279, "symmetry": "Eg", "relative_intensity": null, "raman_active": true, "kinetic_energy": "O 69%, Sb 31%"}, {"frequency_cm-1": 323, "symmetry": "Eu (⊥ c)", "relative_intensity": 47, "raman_active": false, "kinetic_energy": "O 88%"}, {"frequency_cm-1": 332, "symmetry": "Eg", "relative_intensity": null, "raman_active": true, "kinetic_energy": "Sb 65%, O 35%"}, {"frequency_cm-1": 399, "symmetry": "A1g", "relative_intensity": null, "raman_active": true, "kinetic_energy": "O 100%"}, {"frequency_cm-1": 532, "symmetry": "Eu (⊥ c)", "relative_intensity": 100, "raman_active": false, "kinetic_energy": "O 86%", "motion": "stretches Sb–O"}, {"frequency_cm-1": 537, "symmetry": "Eg", "relative_intensity": null, "raman_active": true, "kinetic_energy": "O 100%", "motion": "stretches Sb–O"}, {"frequency_cm-1": 548, "symmetry": "A2u (∥ c)", "relative_intensity": 44, "raman_active": false, "kinetic_energy": "O 76%, Sb 24%", "motion": "stretches Sb–O"}, {"frequency_cm-1": 571, "symmetry": "Eu (⊥ c)", "relative_intensity": 15, "raman_active": false, "kinetic_energy": "O 99%", "motion": "stretches Sb–O"}, {"frequency_cm-1": 577, "symmetry": "A2g", "relative_intensity": null, "raman_active": false, "kinetic_energy": "O 94%", "motion": "stretches Sb–O"}, {"frequency_cm-1": 643, "symmetry": "Eg", "relative_intensity": null, "raman_active": true, "kinetic_energy": "O 95%", "motion": "stretches Sb–O"}, {"frequency_cm-1": 657, "symmetry": "A1g", "relative_intensity": null, "raman_active": true, "kinetic_energy": "O 100%", "motion": "stretches Sb–O"}, {"frequency_cm-1": 662, "symmetry": "A1u", "relative_intensity": null, "raman_active": false, "kinetic_energy": "O 100%", "motion": "stretches Sb–O"}]}, "ground_state": {"method": "r²SCAN+U", "program": "dft", "energy_above_hull_meV_per_atom": 82, "magnetic_order": "antiferromagnetic"}, "notes_on_the_results": {"notes": ["The Born charges, as means over directions and each element's atoms, are 2.55 for Co, 4.50 for Sb and −1.93 for O. A line's dipole needn't follow from the mean Born charges, since their principal values run from 3.41 to 5.05 for Sb and from −2.36 to −1.19 for O.", "The remaining notes are on the crystal's structure and ground state.", "The crystal lies 82 meV per atom above another structure of this formula, a measured one (COD 1530639) in space group P4_2/mnm."]}, "run_times": {"this_property": ["r²SCAN+U finite-difference Γ-point phonons with their ground state (18 atoms, 75 k-points, spin-polarised): 1.8 min on 16 vCPUs (AMD EPYC).", "r²SCAN+U single point with Berry-phase polarisation (18 atoms, 144 k-points, spin-polarised): 15 s on 4 vCPUs (AMD EPYC).", "r²SCAN+U single point with Berry-phase polarisation, 6 runs (18 atoms, 144 k-points, spin-polarised): 22 to 39 s each on 16 vCPUs (AMD EPYC), summing to 3.0 min.", "HSE06 single point (18 atoms, 32 k-points, spin-polarised): 78 s on 16 vCPUs (AMD EPYC).", "HSE06 DFPT permittivity and Born charges with their ground state (18 atoms, 32 k-points, further k-points of its own for the field's response, spin-polarised): 2.2 min on 32 vCPUs (AMD EPYC).", "Together these used 2.8 vCPU-hours."]}}